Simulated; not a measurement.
{"formula": "C18H34B2FeN2", "space_group": "P-1", "property": "effective masses", "method": {"name": "r²SCAN+rVV10 without spin–orbit coupling or phonons, as the bare bands' conductivity masses, averaged over each edge's carriers at 300 K", "program": "The DFT code and BoltzTraP2 26.3.1"}, "notes": ["A carrier's mass is the harmonic mean over directions.", "The distance to the next band is the least at one k-point, among the states within 0.1 eV of the edge.", "A density-of-states mass gives the effective density of states at 300 K, and can lie under the conductivity mass where a band isn't parabolic.", "Values are capped at 50 mₑ. A heavier mass is only rough, and the interpolation's noise can make it far too light.", "Coordinates of k are in the reciprocal axes of the conventional cell.", "The remaining notes are on the crystal's structure and ground state.", "In a crystal of molecules, the gap in r²SCAN+rVV10 was typically 35 to 45% narrower than by G₀W₀ in our tests."], "structure": {"cell": {"a": 5.746, "b": 9.312, "c": 9.466, "alpha": 112.3, "beta": 98.38, "gamma": 93.77}, "sites": [["N", "2i", 0.2078, 0.2759, 0.5347], ["H", "2i", 0.0433, 0.7175, 0.3188], ["H", "2i", 0.0272, 0.301, 1.0068], ["H", "2i", 0.0912, 0.606, 0.4354], ["H", "2i", 0.1533, 0.8135, 0.5229], ["H", "2i", 0.117, 0.3567, 0.3356], ["H", "2i", 0.2009, 0.0358, 0.4792], ["H", "2i", 0.2401, 0.4839, 0.8538], ["H", "2i", 0.2821, 0.5176, 0.6064], ["H", "2i", 0.3154, 0.8616, 0.8054], ["H", "2i", 0.3293, 0.9181, 0.1919], ["H", "2i", 0.2859, 0.1527, 0.6816], ["H", "2i", 0.413, 0.2516, 0.3398], ["H", "2i", 0.4266, 0.162, 1.0045], ["H", "2i", 0.4911, 0.3822, 0.8402], ["H", "2i", 0.487, 0.1458, 0.5521], ["H", "2i", 0.5208, 0.5797, 0.8636], ["H", "2i", 0.4686, 0.5824, 0.4074], ["Fe", "1a", 0, 0, 0], ["B", "2i", 0.2043, 0.2463, 0.3507], ["C", "2i", 0.0364, 0.7146, 0.4324], ["C", "2i", 0.0432, 0.1816, 0.934], ["C", "2i", 0.055, 0.082, 0.2379], ["C", "2i", 0.1447, 0.9349, 0.1711], ["C", "2i", 0.1938, 0.9482, 0.8285], ["C", "2i", 0.2543, 0.1084, 0.9337], ["C", "2i", 0.3019, 0.1442, 0.5655], ["C", "2i", 0.3635, 0.4266, 0.6339], ["C", "2i", 0.404, 0.4686, 0.8074]], "relaxed_in": "r²SCAN+rVV10", "starting_structure": "a measured one from the Crystallography Open Database"}, "values": {"electron_mass_mₑ": 4.0, "electron_masses_by_direction_mₑ": {"at 6° from c": 1.9, "at 23° from [111]": 5.9, "at 24° from a": 16}, "electron_density_of_states_mass_mₑ": 4.1, "effective_density_of_conduction_states_at_300_K_per_cm3": 2.1e+20, "conduction_bottom_at": "zone-boundary point k = (0, 0, 0.5)", "distance_to_the_next_conduction_band_eV": 0.0, "hole_mass_mₑ": "over 50", "hole_masses_by_direction_mₑ": {"at 5° from a": "over 50", "at 3° from the normal to the ab plane": "over 50", "along b": "over 50"}, "hole_density_of_states_mass_mₑ": 22, "effective_density_of_valence_states_at_300_K_per_cm3": 2.5e+21, "valence_top_at": "zone-boundary point k = (0, 0, 0.5)", "distance_to_the_next_valence_band_eV": 0.04}, "ground_state": {"method": "r²SCAN+rVV10", "program": "dft", "energy_above_hull_meV_per_atom": 188, "magnetic_order": "none"}, "notes_on_the_results": {"notes": ["Holes, whose edge lies at the zone-boundary point k = (0, 0, 0.5): 94 mₑ at 5° from a, 220 at 3° from the normal to the ab plane and 720 along b, with a harmonic mean of 180. Their density-of-states mass, with all bands and valleys, is 21.6 mₑ. At the edge's own wavevector, the next band lies 0.06 eV lower. Among the states within 0.1 eV of the edge, that vertical distance falls to about 0.04 eV.", "The remaining notes are on the crystal's structure and ground state.", "Its volume ends 6% smaller than in the measured structure from which it began. The calculation leaves out thermal and zero-point expansion."], "on_the_method": {"known_error": "We have no test on crystals of molecules or on bands as narrow as its electrons' and holes', whose masses depend strongly on the functional, and whose real carriers often hop as small polarons."}}, "run_times": {"this_property": ["r²SCAN+rVV10 single point with band energies, 5 runs (57 atoms, 30 k-points): from 14 s (bands at 68 k-points) to 41 s (bands at 64 k-points) on 16 vCPUs, summing to 1.9 min.", "BoltzTraP2, band interpolation and Boltzmann transport (57 atoms, 5 bands, 397 irreducible k-points): 7 s on 4 vCPUs (AMD EPYC).", "Together these used 32 vCPU-minutes."]}}